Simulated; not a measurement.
{"formula": "TaB2", "space_group": "P6/mmm", "property": "relaxed structure and ground state", "method": {"name": "rev-vdW-DF2", "program": "VASP 6.6.1", "in_general": "The crystal is relaxed with density functional theory in VASP, a plane-wave PAW code, using rev-vdW-DF2, a nonlocal van der Waals functional, with spin. DFT starts from a learned potential's guess (PET-MAD or PET-OMat) where that lies near the starting structure, and from the starting structure too where the guess goes far. A few collinear magnetic orders are tried wherever a moment survives, and the relaxation keeps the starting symmetry unless such an order lowers it. All this is at 0 K, for perfectly ordered crystals, without zero-point energy, spin–orbit coupling or a Hubbard U. VASP gives the energies, forces and stresses, and our own optimiser moves the atoms and the cell, with the stress corrected for the finite cutoff."}, "values": {"volume_Å3_per_atom": 9.16, "density_g_per_cm3": 12.24, "formation_energy_eV_per_atom": -0.656, "band_gap_eV": 0.0, "magnetic_order": "none"}, "structure": {"cell": {"a": 3.092, "c": 3.319}, "sites": [["Ta", "1a", 0, 0, 0], ["B", "2d", "1/3", "2/3", 0.5]], "relaxed_in": "rev-vdW-DF2", "starting_structure": "a measured one from the Crystallography Open Database", "before_relaxation": {"space_group": "P6/mmm", "cell": {"a": 3.098, "c": 3.24}, "sites": [["Ta", "1a", 0, 0, 0], ["B", "2d", "1/3", "2/3", 0.5]]}}, "measured": ["Measured at an unlisted temperature: a = 3.098 Å and c = 3.240 Å (Rieger et al., Monatshefte für Chemie - Chemical Monthly, 1965; COD 1510838). The relaxed volume is 2.0% larger."], "notes_on_the_results": {"notes": ["Relaxed TaB₂: space group P6/mmm, 3 atoms in the primitive cell, 9.16 Å³ per atom, 12.24 g/cm³", "Neighbours: Ta has 12 B at 2.44 Å and 8 Ta (6 at 3.09 and 2 at 3.32 Å). B has 3 B at 1.79 Å and 6 Ta at 2.44 Å.", "Formation energy: −0.656 eV per atom, from bcc Ta (space group Im-3m) and α-rhombohedral B (space group R-3m).", "Magnetism: no moments. No lower state came from starting with parallel spins.", "Band gap (rev-vdW-DF2): none, so it is a metal. The density of states at the Fermi level, averaged over about 0.1 eV, is 0.33 per eV per atom."]}, "run_times": {"this_calculation": ["VASP, rev-vdW-DF2 single point, 3 runs (3 atoms, light settings): from 10 s (10×10×10 k-mesh) to 15 s (10×10×10 k-mesh, spin-polarised) on 16 vCPUs, summing to 38 s.", "The learned potential PET-OMat, finite-difference Hessian to precondition DFT's relaxation, 2 runs (3 atoms): 6 to 10 s each on 4 vCPUs (AMD EPYC).", "VASP, rev-vdW-DF2 relaxation, 2 runs (3 atoms, 3 steps): 29 s (900 k-points) and 59 s (4,624 k-points) on 16 vCPUs.", "VASP, rev-vdW-DF2 single point with band energies (3 atoms, 2,028 k-points, bands at 317 k-points): 40 s on 16 vCPUs (Intel Xeon).", "Together these used 45 vCPU-minutes."]}}